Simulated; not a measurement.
{"formula": "Ti2Zn17", "space_group": "R-3m", "property": "electric field gradients and quadrupole couplings", "method": {"name": "r²SCAN", "program": "dft", "known_error": "In our tests on 74 crystals, none a known magnet or with a U, 83 quadrupole couplings lay typically 10% from the measured ones, but small ones can be far off, and in four salts with nearly degenerate d orbitals Fe's Mössbauer splittings were mostly 1.6 to 3 times too large."}, "notes": ["The gradients are for atoms at rest. Vzz is the tensor's principal value of largest size. A coupling is the size of eQVzz/h, for the isotope's tabulated quadrupole moment Q (Stone, IAEA, INDC(NDS)-0833, 2021). A site's number counts its element's sites in the structure's order.", "The gradients are those of the magnetic state, whose order, uneven filling of the orbitals or slight distortion can give a site a gradient or an asymmetry that the structure's symmetry forbids. Where it makes a site's atoms differ, the largest is given. An NQR line leaves out the hyperfine field of that order, which would split it.", "The remaining notes are on the crystal's structure and ground state.", "r²SCAN can give a metal moments that are too large, or that the real one lacks, and can choose the wrong order."], "caution": "Some of these results are doubtful; see the notes after them.", "structure": {"cell": {"a": 8.614, "c": 12.765}, "sites": [["Ti", "6c", 0, 0, 0.3273], ["Zn", "6c", 0, 0, 0.1011], ["Zn", "9d", 0.5, 0, 0.5], ["Zn", "18f", 0.3087, 0, 0], ["Zn", "18h", 0.1607, 0.8393, 0.4849]], "relaxed_in": "r²SCAN", "starting_structure": "a calculated one from the Alexandria database"}, "values": {"sites": {"Ti": {"Vzz_1e21_V_per_m2": 1.3, "asymmetry": 0.0, "isotope": "49Ti", "quadrupole_coupling_size_MHz": 7.75, "highest_NQR_line_MHz": 1.66}, "Zn1": {"Vzz_1e21_V_per_m2": -2.84, "asymmetry": 0.0, "Vzz_axis": "along c (along its bonds to Ti and Zn)", "isotope": "67Zn", "quadrupole_coupling_size_MHz": 8.37, "highest_NQR_line_MHz": 2.51}, "Zn2": {"Vzz_1e21_V_per_m2": 0.89, "asymmetry": 0.31, "Vzz_axis": "at 82° to its shortest bond (to Zn)", "isotope": "67Zn", "quadrupole_coupling_size_MHz": 2.63, "highest_NQR_line_MHz": 0.774}, "Zn3": {"Vzz_1e21_V_per_m2": 3.0, "asymmetry": 0.9, "Vzz_axis": "at right angles to c", "isotope": "67Zn", "quadrupole_coupling_size_MHz": 8.86, "highest_NQR_line_MHz": 2.38}, "Zn4": {"Vzz_1e21_V_per_m2": -1.92, "asymmetry": 0.72, "Vzz_axis": "at right angles to c", "isotope": "67Zn", "quadrupole_coupling_size_MHz": 5.67, "highest_NQR_line_MHz": 1.57}}}, "ground_state": {"method": "r²SCAN", "program": "dft", "energy_above_hull_meV_per_atom": 38, "magnetic_order": "antiferromagnetic"}, "notes_on_the_results": {"notes": ["At Ti, a coarser mesh of k-points may change the gradient by up to a quarter, or by 0.04 × 10²¹ V/m² where it is small.", "Where the asymmetry is near 1, Vzz's sign and axis say little."]}, "run_times": {"this_property": ["r²SCAN single point with electric field gradients, 2 runs (38 atoms, spin-polarised): 64 s (100 k-points) and 2.1 min (200 k-points) on 16 vCPUs (Intel Xeon)."]}}